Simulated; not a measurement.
{"material": "amorphous SiO₂/largely crystalline HfO₂ with an oxide layer of 75% La and 25% Zr", "family": "dipole layers between amorphous silica and largely crystalline hafnia", "design": {"dopant": "La", "codopant": "Zr", "share": 25}, "added_cations_1e14_per_cm2": {"La": 5.44, "Zr": 1.81}, "method": "Learned potentials made this structure. NEP89 quenched the two films, and PET-MAD relaxed them, and then, with every mass set to 25 u, melted the middle of the stack at 5000 K, held it at 3200 K for 4.5 ps, cooled it to 1400 K in 9 ps and then to 100 K, and relaxed it. r²SCAN at 500 eV (PAW, Γ point, dipole correction) then relaxed it for up to 12 steps, towards 0.12 eV/Å. Atoms tagged 0 stayed where the potentials put them, and those tagged 2 moved as one body. The undoped stacks' and crystalline oxides' values were calculated beforehand in the DFT code, with the same PAW files. A threshold shift is the vacuum step of a blank, which is the same stack with a layer of HfO₂, less this stack's.", "check_against_measurements": "This method missed its check: for six elements, differences between mean shifts were 0.32 V off, where 0.25 was allowed and predicting no change gives 0.44. That supports a large change's direction, and not its size. The other quantities are unchecked. No measured shift was compared for Zr.", "limits": "There is no silicon channel, gate metal or fixed charge, and the layer was put at the interface by hand. The potentials have no explicit long-range electrostatics. PET-MAD's energies favour large dipoles more than r²SCAN's do, so it probably exaggerates differences between layers. The slab's free faces can set its gap. The melt's height is fixed by an assumed volume for each oxide, which the added thickness mostly repeats.", "note": "This is one small glass. Its step scatters from glass to glass by 0.6 to 1.2 V, depending on the layer, so only the mean of many is a prediction. A state's shares are as the DFT code divides it among the atoms, and another division would give other shares.", "zero_of_the_shifts": "The blank only adds HfO₂ to HfO₂, which should shift nothing, yet its vacuum step lies 0.26 ± 0.05 V from that of the stack with no layer, for an unknown cause. So the zero of these shifts is unsure by about that much, and those from the blank were mostly more negative than the measured ones.", "threshold_shift_of_all_cells_V": {"mean": -0.582, "standard_error": 0.071, "cells": 128, "mean_from_the_stack_with_no_layer": -0.317}, "r2SCAN": {"vacuum_step_hafnia_less_silica_eV": -0.836, "slab_gap_eV": 4.268, "highest_filled_state_shares": {"O": 0.95, "Si": 0.0, "Hf": 0.02, "La": 0.01, "Zr": 0.01}, "lowest_empty_state_shares": {"O": 0.39, "Si": 0.0, "Hf": 0.59, "La": 0.01, "Zr": 0.0}, "threshold_shift_V": -0.657, "largest_force_left_eV_per_angstrom": 0.128, "dopants": {"La": {"effective_coordination_number": 5.16, "oxygen_bond_angstrom": 2.411, "share_of_its_oxygens_on_Si": 0.15, "share_of_its_oxygens_on_Hf": 0.73}, "Zr": {"effective_coordination_number": 5.49, "oxygen_bond_angstrom": 2.101, "share_of_its_oxygens_on_Si": 0.09, "share_of_its_oxygens_on_Hf": 0.73}}, "Si_O_Si_bridges": 46, "oxygens_on_one_Si": 4, "O_O_bonds": 0}, "HSE06_on_that_structure": {"vacuum_step_hafnia_less_silica_eV": -0.945, "slab_gap_eV": 5.255}, "structure_from_the_learned_potentials": {"cell_angstrom": [10.5, 10.5, 30.0], "elements": "O Si Si O O Si Si O O Si O O Si O O O O O Si O O O O O O O O O Si O O Si O O O Si Si O O O Si O O O Si O O Si O O Si Si Si O Si O O O O Si O O Si Si Si O Si Si O O O O Hf Hf O Hf Hf O O O Hf Hf O O O O O O O O O O Hf O O O Hf Hf Hf O O O O O O Hf O Hf O O O O O O O O O Hf Hf Hf O O O Hf O O O Hf O O Hf Hf Hf O O Hf O O Hf O O Hf O Hf La O O La O La Zr La Zr La O O O La O O O O O O O", "tags": "100010111110100100110000101010101110111100001000010111000110101000100110121112112212122212122221121221112221121211222221211111121211212222111122111111111111111111111", "positions_angstrom": [[10.19, 0.093, 10.18], [2.773, 7.508, 6.356], [5.548, 6.995, 7.16], [3.584, 1.217, 8.101], [2.61, 1.735, 10.769], [3.217, 6.475, 8.866], [10.423, 5.089, 10.864], [2.335, 2.429, 13.583], [4.102, 10.162, 10.237], [4.369, 9.825, 11.832], [8.218, 2.391, 9.73], [2.497, 7.604, 7.956], [2.227, 1.396, 12.376], [8.548, 8.969, 6.198], [0.393, 4.509, 6.935], [10.245, 9.01, 12.436], [6.854, 7.806, 7.672], [10.115, 5.268, 9.298], [3.799, 1.191, 9.736], [4.374, 8.24, 12.204], [9.142, 8.653, 8.768], [6.147, 5.694, 6.399], [2.276, 0.732, 5.969], [8.913, 0.657, 7.735], [1.417, 4.534, 11.19], [10.33, 0.14, 5.591], [0.598, 0.994, 12.448], [8.212, 4.478, 7.642], [10.04, 0.004, 11.782], [4.796, 1.503, 5.819], [9.229, 4.169, 11.43], [2.027, 4.667, 6.888], [2.858, 6.586, 10.422], [8.485, 0.255, 12.218], [5.117, 2.118, 10.051], [0.05, 9.358, 9.189], [5.356, 3.704, 9.825], [3.162, 0.062, 12.628], [5.877, 10.376, 12.123], [1.908, 7.732, 12.768], [6.69, 4.342, 7.099], [7.545, 0.778, 5.475], [4.416, 7.71, 6.204], [2.776, 3.269, 6.479], [7.253, 9.921, 11.372], [5.593, 3.934, 8.242], [2.401, 5.958, 5.921], [9.656, 5.201, 7.75], [9.346, 6.672, 7.139], [7.328, 2.724, 12.384], [8.824, 0.057, 6.203], [2.912, 5.176, 11.262], [0.687, 7.879, 11.739], [0.896, 8.373, 10.2], [1.202, 10.078, 6.296], [2.55, 5.073, 8.377], [4.798, 6.534, 8.52], [10.28, 6.504, 11.704], [4.055, 4.34, 10.523], [6.364, 1.635, 6.232], [6.682, 4.33, 10.534], [6.475, 1.238, 7.814], [7.889, 3.337, 11.021], [3.366, 1.736, 6.586], [7.773, 1.135, 8.798], [0.888, 9.844, 7.887], [3.438, 7.264, 13.119], [8.456, 7.984, 7.464], [6.737, 3.186, 5.987], [3.389, 5.652, 12.726], [7.337, 10.481, 9.86], [1.851, 8.677, 5.703], [6.334, 5.811, 18.359], [4.593, 2.194, 24.099], [3.992, 7.246, 14.624], [8.282, 3.561, 20.325], [1.216, 8.882, 20.188], [2.842, 1.046, 24.523], [2.636, 2.3, 20.18], [4.852, 3.275, 14.927], [2.84, 10.112, 22.996], [6.346, 10.11, 22.994], [9.869, 2.736, 16.615], [4.593, 3.447, 22.518], [4.985, 1.768, 19.563], [6.345, 8.737, 24.464], [9.843, 8.736, 24.476], [8.104, 8.699, 22.513], [6.558, 4.698, 16.45], [2.841, 6.298, 24.525], [6.304, 9.814, 20.874], [4.593, 0.722, 22.708], [9.84, 4.856, 23.0], [8.092, 5.975, 22.705], [6.344, 1.045, 24.522], [2.95, 9.981, 20.842], [8.027, 8.449, 20.438], [4.592, 7.445, 24.096], [5.124, 1.474, 15.926], [1.085, 8.699, 22.513], [8.095, 3.449, 22.516], [8.909, 7.077, 19.475], [9.525, 9.551, 16.569], [10.046, 2.328, 20.102], [1.092, 0.726, 22.707], [2.84, 4.858, 23.003], [4.592, 5.972, 22.71], [1.054, 3.626, 20.324], [6.372, 4.35, 20.818], [6.344, 3.487, 24.47], [7.69, 1.869, 19.355], [8.095, 0.726, 22.704], [3.38, 1.59, 17.121], [0.741, 7.846, 18.54], [1.092, 3.448, 22.52], [2.839, 8.738, 24.464], [6.343, 6.297, 24.523], [8.095, 2.192, 24.098], [6.343, 4.859, 23.0], [4.54, 8.472, 20.424], [4.594, 8.697, 22.513], [4.608, 4.737, 18.794], [2.867, 7.503, 20.096], [6.831, 3.566, 14.115], [8.036, 9.622, 18.841], [1.333, 10.474, 18.88], [9.868, 4.734, 20.91], [8.094, 7.445, 24.096], [1.313, 4.124, 18.425], [9.838, 3.485, 24.474], [6.406, 0.406, 19.095], [3.17, 0.783, 19.032], [1.089, 7.446, 24.097], [2.807, 4.74, 20.898], [9.84, 6.293, 24.525], [9.843, 10.107, 22.998], [9.843, 1.042, 24.525], [1.09, 5.973, 22.709], [4.436, 3.575, 20.368], [7.495, 8.356, 11.519], [6.364, 0.336, 17.093], [8.751, 4.414, 16.583], [2.843, 3.487, 24.475], [1.092, 2.192, 24.102], [2.443, 6.046, 18.19], [2.799, 4.908, 16.025], [7.318, 7.269, 17.276], [1.793, 2.989, 15.848], [9.879, 6.024, 16.639], [8.392, 0.005, 14.877], [9.318, 7.72, 17.58], [5.552, 8.629, 16.192], [4.696, 5.327, 15.454], [9.71, 0.872, 18.37], [4.717, 10.41, 14.996], [8.02, 4.566, 18.569], [4.748, 6.598, 17.108], [7.772, 6.866, 13.198], [9.852, 9.547, 20.809], [4.572, 9.674, 18.763], [8.511, 4.517, 14.563], [6.119, 7.296, 19.91], [7.078, 1.874, 15.155], [7.358, 8.553, 14.596], [6.037, 5.464, 13.797]]}, "structure_after_r2SCAN": {"cell_angstrom": [10.5, 10.5, 30.0], "elements": "O Si Si O O Si Si O O Si O O Si O O O O O Si O O O O O O O O O Si O O Si O O O Si Si O O O Si O O O Si O O Si O O Si Si Si O Si O O O O Si O O Si Si Si O Si Si O O O O Hf Hf O Hf Hf O O O Hf Hf O O O O O O O O O O Hf O O O Hf Hf Hf O O O O O O Hf O Hf O O O O O O O O O Hf Hf Hf O O O Hf O O O Hf O O Hf Hf Hf O O Hf O O Hf O O Hf O Hf La O O La O La Zr La Zr La O O O La O O O O O O O", "tags": "100010111110100100110000101010101110111100001000010111000110101000100110121112112212122212122221121221112221121211222221211111121211212222111122111111111111111111111", "positions_angstrom": [[10.237, 0.104, 10.172], [2.773, 7.508, 6.356], [5.548, 6.995, 7.16], [3.584, 1.217, 8.101], [2.592, 1.738, 10.681], [3.217, 6.475, 8.866], [10.471, 5.065, 10.854], [2.44, 2.59, 13.371], [4.133, 10.189, 10.164], [4.413, 9.874, 11.748], [8.265, 2.395, 9.675], [2.497, 7.604, 7.956], [2.276, 1.437, 12.298], [8.548, 8.969, 6.198], [0.393, 4.509, 6.935], [10.259, 8.998, 12.376], [6.854, 7.806, 7.672], [10.115, 5.268, 9.298], [3.819, 1.215, 9.71], [4.362, 8.282, 12.022], [9.142, 8.653, 8.768], [6.147, 5.694, 6.399], [2.276, 0.732, 5.969], [8.913, 0.657, 7.735], [1.47, 4.533, 11.188], [10.33, 0.14, 5.591], [0.67, 0.973, 12.455], [8.212, 4.478, 7.642], [10.089, 0.016, 11.774], [4.796, 1.503, 5.819], [9.326, 4.077, 11.388], [2.027, 4.667, 6.888], [2.858, 6.579, 10.417], [8.541, 0.306, 12.188], [5.131, 2.136, 10.052], [0.05, 9.358, 9.189], [5.396, 3.717, 9.834], [3.233, 0.122, 12.582], [5.914, 10.393, 12.06], [1.924, 7.783, 12.732], [6.69, 4.342, 7.099], [7.545, 0.778, 5.475], [4.416, 7.71, 6.204], [2.776, 3.269, 6.479], [7.312, 9.934, 11.374], [5.593, 3.934, 8.242], [2.401, 5.958, 5.921], [9.656, 5.201, 7.75], [9.346, 6.672, 7.139], [7.362, 2.697, 12.333], [8.824, 0.057, 6.203], [2.958, 5.188, 11.284], [0.715, 7.878, 11.687], [0.924, 8.361, 10.152], [1.202, 10.078, 6.296], [2.55, 5.073, 8.377], [4.798, 6.534, 8.52], [10.331, 6.49, 11.673], [4.122, 4.375, 10.558], [6.364, 1.635, 6.232], [6.754, 4.317, 10.498], [6.475, 1.238, 7.814], [7.954, 3.313, 10.98], [3.366, 1.736, 6.586], [7.773, 1.135, 8.798], [0.888, 9.844, 7.887], [3.477, 7.366, 13.022], [8.456, 7.984, 7.464], [6.737, 3.186, 5.987], [3.439, 5.733, 12.729], [7.363, 10.492, 9.855], [1.851, 8.677, 5.703], [6.759, 6.083, 18.049], [4.973, 2.277, 23.768], [4.069, 7.518, 14.502], [8.659, 3.684, 19.987], [1.526, 8.977, 19.871], [3.222, 1.128, 24.192], [3.074, 2.388, 19.986], [5.007, 3.555, 14.827], [3.22, 10.194, 22.664], [6.726, 10.193, 22.663], [10.134, 2.745, 16.249], [4.973, 3.53, 22.186], [5.372, 1.979, 18.991], [6.725, 8.82, 24.133], [10.223, 8.819, 24.144], [8.484, 8.782, 22.181], [6.775, 5.092, 16.144], [3.221, 6.381, 24.193], [6.667, 9.902, 20.557], [4.973, 0.805, 22.377], [10.22, 4.939, 22.669], [8.472, 6.058, 22.373], [6.724, 1.128, 24.191], [3.31, 10.11, 20.53], [8.31, 8.492, 20.112], [4.972, 7.527, 23.765], [5.455, 1.931, 15.993], [1.465, 8.781, 22.181], [8.475, 3.532, 22.184], [8.827, 6.991, 19.001], [9.797, 9.696, 16.242], [10.438, 2.407, 19.793], [1.472, 0.809, 22.376], [3.219, 4.941, 22.671], [4.971, 6.055, 22.378], [1.44, 3.674, 20.021], [6.764, 4.459, 20.522], [6.724, 3.569, 24.139], [8.086, 1.9, 19.235], [8.475, 0.808, 22.373], [3.578, 1.77, 16.904], [0.869, 7.882, 18.338], [1.472, 3.53, 22.189], [3.218, 8.821, 24.133], [6.723, 6.38, 24.192], [8.475, 2.275, 23.766], [6.723, 4.942, 22.668], [4.848, 8.621, 20.11], [4.974, 8.78, 22.181], [5.051, 4.882, 18.46], [3.174, 7.658, 19.791], [6.875, 3.875, 13.872], [8.389, 9.674, 18.543], [1.695, 10.536, 18.55], [10.264, 4.836, 20.561], [8.474, 7.527, 23.764], [1.685, 4.12, 18.109], [10.218, 3.567, 24.142], [6.789, 0.526, 18.82], [3.503, 0.914, 18.771], [1.469, 7.528, 23.765], [3.19, 4.866, 20.525], [10.22, 6.376, 24.193], [10.223, 10.189, 22.666], [10.222, 1.124, 24.194], [1.47, 6.056, 22.377], [4.85, 3.722, 20.009], [7.601, 8.384, 11.494], [6.866, 0.563, 16.825], [8.852, 4.35, 16.174], [3.222, 3.57, 24.144], [1.472, 2.274, 23.771], [2.767, 6.131, 18.016], [2.993, 5.182, 15.832], [7.476, 7.62, 16.885], [2.026, 3.182, 15.648], [9.839, 6.117, 16.242], [8.489, 0.443, 14.836], [9.511, 7.849, 17.204], [5.661, 8.971, 15.946], [4.865, 5.651, 15.308], [10.069, 0.921, 18.092], [5.202, 11.021, 14.825], [8.252, 4.516, 18.17], [4.95, 6.894, 16.958], [8.069, 7.117, 13.33], [10.173, 9.573, 20.476], [4.933, 9.849, 18.434], [8.626, 4.755, 14.161], [6.378, 7.432, 19.662], [7.435, 2.615, 15.358], [7.462, 8.989, 14.442], [6.152, 5.769, 13.602]]}, "run_times": ["melt and quench of 2 cells with the learned potential PET-MAD, 64 runs (165 atoms): 2,070 to 5,464 s each on 4 vCPUs (AMD EPYC, Intel Xeon).", "r²SCAN relaxation, 128 runs (165 atoms): 116 to 907 s each on 16 vCPUs (AMD EPYC, Intel Xeon).", "HSE06 single point, 4 runs (165 atoms): 551 to 879 s each on 16 vCPUs (AMD EPYC, Intel Xeon)."]}